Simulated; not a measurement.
{"series": "dissociative adsorption, as the reaction changes (crystal: 4H-SiC; face: (0001) with bilayer steps; cover of the other sites: H; at two neighbouring atoms of a step's edge (bare C and bare C))", "what_changes": "the reaction", "about": "These values are gathered from the members' own records, and the series may have further members that aren't given here. A pair of members is compared in the methods that have both. The methods disagree on it if two put it in opposite orders, each by more than any stated margin, and it's otherwise too close to tell if one is within that margin. Signs are counted likewise. A percentage is null where the mean size is within the margin. Agreement between methods doesn't show that they're right.", "quantities": [{"quantity": "the barrier from the lowest earlier minimum on the surface to the saddle, in eV", "methods_and_checks": ["Plane-wave PAW DFT on slabs in the DFT code, with no zero-point terms. A learned potential proposed the structures, r²SCAN+rVV10 converged them, and any other method is a single point on those. This sort of step missed our check against measurements. Against 3 measured activation energies of hydrides' and HCl's sticking on Si(001) and Ge(001), with zero-point terms added and the lowest of our mechanisms for each, r²SCAN+rVV10 was off by 0.33 eV on average (98% of their mean size), and too low in each. On the same structures the error was 0.26 eV (77%) in HSE06-D3(BJ), 0.21 eV (62%) in rev-vdW-DF2, 0.19 eV (57%) in RPBE. An apparent activation energy of sticking is only a rough measure of the saddle's energy from the gas. RPBE has no dispersion term, so can put a state that dispersion binds, as it does a large adsorbed molecule, far too high. The methods' agreement is therefore also counted without it."], "members": [{"member": "Al(CH₃)₃(g) → Al(CH₃)₂* + CH₃*", "note": "Its own record lists a doubt.", "r²SCAN+rVV10": 1.16, "HSE06-D3(BJ)": 1.18, "rev-vdW-DF2": 0.8, "RPBE": 1.14}, {"member": "AlCl₃(g) → AlCl₂* + Cl*", "note": "Its own record lists a doubt. Its path starts with one bond already parted, for which no saddle was located.", "r²SCAN+rVV10": 0.24, "HSE06-D3(BJ)": 0.22, "rev-vdW-DF2": 0.19, "RPBE": 0.23, "ωB97M-V": 0.21}, {"member": "B(CH₃)₃(g) → B(CH₃)₂* + CH₃*", "note": "No path was found."}, {"member": "BH₃(g) → BH₂* + H*", "note": "Its own record lists a doubt. The program warned of one of its states in rev-vdW-DF2 and RPBE.", "r²SCAN+rVV10": 0.24, "HSE06-D3(BJ)": 0.26, "rev-vdW-DF2": -0.01, "RPBE": 0.28}, {"member": "CH₃Cl(g) → CH₃* + Cl*", "note": "Its value was withheld."}, {"member": "C₃H₈(g) → CH(CH₃)₂* + H*", "note": "Only a part of the step has a saddle."}, {"member": "GeH₄(g) → GeH₃* + H*", "note": "Only a part of the step has a saddle."}, {"member": "H₂O(g) → OH* + H*", "note": "No path was found."}, {"member": "NH₃(g) → NH₂* + H*", "note": "Its own record lists a doubt.", "r²SCAN+rVV10": 0.23, "HSE06-D3(BJ)": 0.24, "rev-vdW-DF2": 0.18, "RPBE": 0.19, "ωB97M-V": 0.32}, {"member": "PH₃(g) → PH₂* + H*", "note": "Its own record lists a doubt.", "r²SCAN+rVV10": 0.11, "HSE06-D3(BJ)": 0.1, "rev-vdW-DF2": 0.06, "RPBE": 0.08, "ωB97M-V": 0.23}, {"member": "SiCl₃CH₃(g) → SiCl₂CH₃* + Cl*", "note": "Its own record lists a doubt. Its saddle is very loose, or another motion's. The program warned of one of its states in rev-vdW-DF2.", "r²SCAN+rVV10": 1.47, "HSE06-D3(BJ)": 1.27, "rev-vdW-DF2": 1.09, "RPBE": 1.77}, {"member": "SiCl₄(g) → SiCl₃* + Cl*", "note": "Its own record lists a doubt.", "r²SCAN+rVV10": 1.68, "HSE06-D3(BJ)": 1.45, "rev-vdW-DF2": 1.29, "RPBE": 1.97, "ωB97M-V": 1.37}, {"member": "SiF₄(g) → SiF₃* + F*", "note": "Its own record lists a doubt.", "r²SCAN+rVV10": 1.38, "HSE06-D3(BJ)": 1.59, "rev-vdW-DF2": 1.12, "RPBE": 1.66}, {"member": "SiHCl₃(g) → SiCl₃* + H*", "note": "No path was found."}, {"member": "SiHCl₃(g) → SiHCl₂* + Cl*", "note": "No path was found."}, {"member": "SiH₂Cl₂(g) → SiHCl₂* + H*", "note": "Only a part of the step has a saddle."}, {"member": "SiH₂Cl₂(g) → SiH₂Cl* + Cl*", "note": "No path was found."}, {"member": "SiH₃CH₃(g) → SiH₂CH₃* + H*", "note": "No path was found."}, {"member": "SiH₃Cl(g) → SiH₃* + Cl*", "note": "No path was found."}, {"member": "SiH₄(g) → SiH₃* + H*", "note": "Only a part of the step has a saddle."}, {"member": "Si₂H₆(g) → SiH₃* + SiH₃*", "note": "No path was found."}], "agreement": {"margin": 0.03, "all methods but RPBE": {"on_each_member's_sign": {"agree": 7, "disagree": 0, "too_close_to_tell": 1}, "on_each_pair's_order": {"agree": 21, "disagree": 4, "too_close_to_tell": 3}}, "all methods": {"on_each_member's_sign": {"agree": 7, "disagree": 0, "too_close_to_tell": 1}, "on_each_pair's_order": {"agree": 21, "disagree": 6, "too_close_to_tell": 1}}, "HSE06-D3(BJ) against r²SCAN+rVV10": {"on_each_member's_sign": {"agree": 8, "disagree": 0}, "on_each_pair's_order": {"agree": 23, "disagree": 2, "too_close_to_tell": 3}, "mean_difference": -0.025, "mean_absolute_difference_as_percent_of_the_mean_size": 11.1, "mean_absolute_difference_in_changes_between_members_as_percent_of_their_mean_size": 20.1}, "rev-vdW-DF2 against r²SCAN+rVV10": {"on_each_member's_sign": {"agree": 7, "disagree": 0, "too_close_to_tell": 1}, "on_each_pair's_order": {"agree": 23, "disagree": 1, "too_close_to_tell": 4}, "mean_difference": -0.224, "mean_absolute_difference_as_percent_of_the_mean_size": 27.5, "mean_absolute_difference_in_changes_between_members_as_percent_of_their_mean_size": 23.1}, "ωB97M-V against r²SCAN+rVV10": {"on_each_member's_sign": {"agree": 4, "disagree": 0}, "on_each_pair's_order": {"agree": 4, "disagree": 0, "too_close_to_tell": 2}, "mean_difference": -0.0325, "mean_absolute_difference_as_percent_of_the_mean_size": 24.3, "mean_absolute_difference_in_changes_between_members_as_percent_of_their_mean_size": 29.9}, "RPBE against r²SCAN+rVV10": {"on_each_member's_sign": {"agree": 8, "disagree": 0}, "on_each_pair's_order": {"agree": 25, "disagree": 0, "too_close_to_tell": 3}, "mean_difference": 0.101, "mean_absolute_difference_as_percent_of_the_mean_size": 15.5, "mean_absolute_difference_in_changes_between_members_as_percent_of_their_mean_size": 22.9}}}, {"quantity": "the largest rise on the whole way from the reactants to the products, any desorption included, in eV", "methods_and_checks": ["Plane-wave PAW DFT on slabs in the DFT code, with no zero-point terms. A learned potential proposed the structures, r²SCAN+rVV10 converged them, and any other method is a single point on those. This sort of step missed our check against measurements. Against 3 measured activation energies of hydrides' and HCl's sticking on Si(001) and Ge(001), with zero-point terms added and the lowest of our mechanisms for each, r²SCAN+rVV10 was off by 0.33 eV on average (98% of their mean size), and too low in each. On the same structures the error was 0.26 eV (77%) in HSE06-D3(BJ), 0.21 eV (62%) in rev-vdW-DF2, 0.19 eV (57%) in RPBE. An apparent activation energy of sticking is only a rough measure of the saddle's energy from the gas. RPBE has no dispersion term, so can put a state that dispersion binds, as it does a large adsorbed molecule, far too high. The methods' agreement is therefore also counted without it."], "members": [{"member": "Al(CH₃)₃(g) → Al(CH₃)₂* + CH₃*", "note": "Its own record lists a doubt.", "r²SCAN+rVV10": 1.16, "HSE06-D3(BJ)": 1.18, "rev-vdW-DF2": 0.8, "RPBE": 1.34}, {"member": "AlCl₃(g) → AlCl₂* + Cl*", "note": "Its own record lists a doubt. Its path starts with one bond already parted, for which no saddle was located.", "r²SCAN+rVV10": 0.24, "HSE06-D3(BJ)": 0.22, "rev-vdW-DF2": 0.19, "RPBE": 0.23, "ωB97M-V": 0.21}, {"member": "B(CH₃)₃(g) → B(CH₃)₂* + CH₃*", "note": "No path was found."}, {"member": "BH₃(g) → BH₂* + H*", "note": "Its own record lists a doubt. The program warned of one of its states in rev-vdW-DF2 and RPBE.", "r²SCAN+rVV10": 0.24, "HSE06-D3(BJ)": 0.26, "rev-vdW-DF2": -0.01, "RPBE": 0.28}, {"member": "CH₃Cl(g) → CH₃* + Cl*", "note": "Its value was withheld."}, {"member": "C₃H₈(g) → CH(CH₃)₂* + H*", "note": "Its own record lists a doubt.", "r²SCAN+rVV10": 0.58, "HSE06-D3(BJ)": 0.6, "rev-vdW-DF2": 0.54, "RPBE": 1.03}, {"member": "GeH₄(g) → GeH₃* + H*", "note": "Its own record lists a doubt. The program warned of one of its states in RPBE.", "r²SCAN+rVV10": 0.12, "HSE06-D3(BJ)": 0.08, "rev-vdW-DF2": 0.06, "RPBE": 0.35, "ωB97M-V": 0.21}, {"member": "H₂O(g) → OH* + H*", "note": "No path was found."}, {"member": "NH₃(g) → NH₂* + H*", "note": "Its own record lists a doubt.", "r²SCAN+rVV10": 0.23, "HSE06-D3(BJ)": 0.24, "rev-vdW-DF2": 0.18, "RPBE": 0.19, "ωB97M-V": 0.32}, {"member": "PH₃(g) → PH₂* + H*", "note": "Its own record lists a doubt.", "r²SCAN+rVV10": 0.11, "HSE06-D3(BJ)": 0.1, "rev-vdW-DF2": 0.06, "RPBE": 0.08, "ωB97M-V": 0.23}, {"member": "SiCl₃CH₃(g) → SiCl₂CH₃* + Cl*", "note": "Its own record lists a doubt. Its saddle is very loose, or another motion's. The program warned of one of its states in rev-vdW-DF2.", "r²SCAN+rVV10": 1.47, "HSE06-D3(BJ)": 1.27, "rev-vdW-DF2": 1.09, "RPBE": 2.01}, {"member": "SiCl₄(g) → SiCl₃* + Cl*", "note": "Its own record lists a doubt.", "r²SCAN+rVV10": 1.68, "HSE06-D3(BJ)": 1.45, "rev-vdW-DF2": 1.29, "RPBE": 2.18, "ωB97M-V": 1.37}, {"member": "SiF₄(g) → SiF₃* + F*", "note": "Its own record lists a doubt.", "r²SCAN+rVV10": 1.38, "HSE06-D3(BJ)": 1.59, "rev-vdW-DF2": 1.12, "RPBE": 1.79}, {"member": "SiHCl₃(g) → SiCl₃* + H*", "note": "No path was found."}, {"member": "SiHCl₃(g) → SiHCl₂* + Cl*", "note": "No path was found."}, {"member": "SiH₂Cl₂(g) → SiHCl₂* + H*", "note": "Its own record lists a doubt. The program warned of one of its states in rev-vdW-DF2.", "r²SCAN+rVV10": 0.23, "HSE06-D3(BJ)": 0.18, "rev-vdW-DF2": 0.16, "RPBE": 0.56, "ωB97M-V": 0.36}, {"member": "SiH₂Cl₂(g) → SiH₂Cl* + Cl*", "note": "No path was found."}, {"member": "SiH₃CH₃(g) → SiH₂CH₃* + H*", "note": "No path was found."}, {"member": "SiH₃Cl(g) → SiH₃* + Cl*", "note": "No path was found."}, {"member": "SiH₄(g) → SiH₃* + H*", "note": "Its own record lists a doubt. The program warned of one of its states in rev-vdW-DF2 and RPBE.", "r²SCAN+rVV10": 0.23, "HSE06-D3(BJ)": 0.17, "rev-vdW-DF2": 0.17, "RPBE": 0.47}, {"member": "Si₂H₆(g) → SiH₃* + SiH₃*", "note": "No path was found."}], "agreement": {"margin": 0.03, "all methods but RPBE": {"on_each_member's_sign": {"agree": 11, "disagree": 0, "too_close_to_tell": 1}, "on_each_pair's_order": {"agree": 49, "disagree": 9, "too_close_to_tell": 8}}, "all methods": {"on_each_member's_sign": {"agree": 11, "disagree": 0, "too_close_to_tell": 1}, "on_each_pair's_order": {"agree": 48, "disagree": 15, "too_close_to_tell": 3}}, "HSE06-D3(BJ) against r²SCAN+rVV10": {"on_each_member's_sign": {"agree": 12, "disagree": 0}, "on_each_pair's_order": {"agree": 53, "disagree": 2, "too_close_to_tell": 11}, "mean_difference": -0.0275, "mean_absolute_difference_as_percent_of_the_mean_size": 11.6, "mean_absolute_difference_in_changes_between_members_as_percent_of_their_mean_size": 18.3}, "rev-vdW-DF2 against r²SCAN+rVV10": {"on_each_member's_sign": {"agree": 11, "disagree": 0, "too_close_to_tell": 1}, "on_each_pair's_order": {"agree": 52, "disagree": 2, "too_close_to_tell": 12}, "mean_difference": -0.168, "mean_absolute_difference_as_percent_of_the_mean_size": 26.3, "mean_absolute_difference_in_changes_between_members_as_percent_of_their_mean_size": 24.6}, "ωB97M-V against r²SCAN+rVV10": {"on_each_member's_sign": {"agree": 6, "disagree": 0}, "on_each_pair's_order": {"agree": 9, "disagree": 0, "too_close_to_tell": 6}, "mean_difference": 0.015, "mean_absolute_difference_as_percent_of_the_mean_size": 29.5, "mean_absolute_difference_in_changes_between_members_as_percent_of_their_mean_size": 32.3}, "RPBE against r²SCAN+rVV10": {"on_each_member's_sign": {"agree": 12, "disagree": 0}, "on_each_pair's_order": {"agree": 52, "disagree": 3, "too_close_to_tell": 11}, "mean_difference": 0.237, "mean_absolute_difference_as_percent_of_the_mean_size": 39.1, "mean_absolute_difference_in_changes_between_members_as_percent_of_their_mean_size": 38.6}}}, {"quantity": "the saddle's energy from the gas, in eV", "methods_and_checks": ["Plane-wave PAW DFT on slabs in the DFT code, with no zero-point terms. A learned potential proposed the structures, r²SCAN+rVV10 converged them, and any other method is a single point on those. This sort of step missed our check against measurements. Against 3 measured activation energies of hydrides' and HCl's sticking on Si(001) and Ge(001), with zero-point terms added and the lowest of our mechanisms for each, r²SCAN+rVV10 was off by 0.33 eV on average (98% of their mean size), and too low in each. On the same structures the error was 0.26 eV (77%) in HSE06-D3(BJ), 0.21 eV (62%) in rev-vdW-DF2, 0.19 eV (57%) in RPBE. An apparent activation energy of sticking is only a rough measure of the saddle's energy from the gas. RPBE has no dispersion term, so can put a state that dispersion binds, as it does a large adsorbed molecule, far too high. The methods' agreement is therefore also counted without it."], "members": [{"member": "Al(CH₃)₃(g) → Al(CH₃)₂* + CH₃*", "note": "Its own record lists a doubt.", "r²SCAN+rVV10": 0.67, "HSE06-D3(BJ)": 0.56, "rev-vdW-DF2": 0.34, "RPBE": 1.34}, {"member": "AlCl₃(g) → AlCl₂* + Cl*", "note": "Its own record lists a doubt. Its path starts with one bond already parted, for which no saddle was located.", "r²SCAN+rVV10": -1.5, "HSE06-D3(BJ)": -2.08, "rev-vdW-DF2": -1.77, "RPBE": -0.44, "ωB97M-V": -2.11}, {"member": "B(CH₃)₃(g) → B(CH₃)₂* + CH₃*", "note": "No path was found."}, {"member": "BH₃(g) → BH₂* + H*", "note": "Its own record lists a doubt.", "r²SCAN+rVV10": -0.7, "HSE06-D3(BJ)": -0.74, "rev-vdW-DF2": -0.84, "RPBE": -0.24}, {"member": "CH₃Cl(g) → CH₃* + Cl*", "note": "Its value was withheld."}, {"member": "C₃H₈(g) → CH(CH₃)₂* + H*", "note": "Only a part of the step has a saddle."}, {"member": "GeH₄(g) → GeH₃* + H*", "note": "Only a part of the step has a saddle."}, {"member": "H₂O(g) → OH* + H*", "note": "No path was found."}, {"member": "NH₃(g) → NH₂* + H*", "note": "Its own record lists a doubt.", "r²SCAN+rVV10": -0.89, "HSE06-D3(BJ)": -1.16, "rev-vdW-DF2": -1.15, "RPBE": -0.43, "ωB97M-V": -1.2}, {"member": "PH₃(g) → PH₂* + H*", "note": "Its own record lists a doubt.", "r²SCAN+rVV10": -1.34, "HSE06-D3(BJ)": -1.74, "rev-vdW-DF2": -1.5, "RPBE": -0.71, "ωB97M-V": -1.56}, {"member": "SiCl₃CH₃(g) → SiCl₂CH₃* + Cl*", "note": "Its own record lists a doubt. Its saddle is very loose, or another motion's.", "r²SCAN+rVV10": 1.08, "HSE06-D3(BJ)": 0.71, "rev-vdW-DF2": 0.69, "RPBE": 2.01}, {"member": "SiCl₄(g) → SiCl₃* + Cl*", "note": "Its own record lists a doubt.", "r²SCAN+rVV10": 1.33, "HSE06-D3(BJ)": 0.93, "rev-vdW-DF2": 0.94, "RPBE": 2.18, "ωB97M-V": 0.92}, {"member": "SiF₄(g) → SiF₃* + F*", "note": "Its own record lists a doubt.", "r²SCAN+rVV10": 1.15, "HSE06-D3(BJ)": 1.31, "rev-vdW-DF2": 0.93, "RPBE": 1.79}, {"member": "SiHCl₃(g) → SiCl₃* + H*", "note": "No path was found."}, {"member": "SiHCl₃(g) → SiHCl₂* + Cl*", "note": "No path was found."}, {"member": "SiH₂Cl₂(g) → SiHCl₂* + H*", "note": "Only a part of the step has a saddle."}, {"member": "SiH₂Cl₂(g) → SiH₂Cl* + Cl*", "note": "No path was found."}, {"member": "SiH₃CH₃(g) → SiH₂CH₃* + H*", "note": "No path was found."}, {"member": "SiH₃Cl(g) → SiH₃* + Cl*", "note": "No path was found."}, {"member": "SiH₄(g) → SiH₃* + H*", "note": "Only a part of the step has a saddle."}, {"member": "Si₂H₆(g) → SiH₃* + SiH₃*", "note": "No path was found."}], "agreement": {"margin": 0.03, "all methods but RPBE": {"on_each_member's_sign": {"agree": 8, "disagree": 0}, "on_each_pair's_order": {"agree": 27, "disagree": 1}}, "all methods": {"on_each_member's_sign": {"agree": 8, "disagree": 0}, "on_each_pair's_order": {"agree": 24, "disagree": 3, "too_close_to_tell": 1}}, "HSE06-D3(BJ) against r²SCAN+rVV10": {"on_each_member's_sign": {"agree": 8, "disagree": 0}, "on_each_pair's_order": {"agree": 27, "disagree": 1}, "mean_difference": -0.251, "mean_absolute_difference_as_percent_of_the_mean_size": 26.9, "mean_absolute_difference_in_changes_between_members_as_percent_of_their_mean_size": 20.1}, "rev-vdW-DF2 against r²SCAN+rVV10": {"on_each_member's_sign": {"agree": 8, "disagree": 0}, "on_each_pair's_order": {"agree": 27, "disagree": 0, "too_close_to_tell": 1}, "mean_difference": -0.27, "mean_absolute_difference_as_percent_of_the_mean_size": 24.9, "mean_absolute_difference_in_changes_between_members_as_percent_of_their_mean_size": 8.2}, "ωB97M-V against r²SCAN+rVV10": {"on_each_member's_sign": {"agree": 4, "disagree": 0}, "on_each_pair's_order": {"agree": 6, "disagree": 0}, "mean_difference": -0.387, "mean_absolute_difference_as_percent_of_the_mean_size": 30.6, "mean_absolute_difference_in_changes_between_members_as_percent_of_their_mean_size": 14.2}, "RPBE against r²SCAN+rVV10": {"on_each_member's_sign": {"agree": 8, "disagree": 0}, "on_each_pair's_order": {"agree": 25, "disagree": 2, "too_close_to_tell": 1}, "mean_difference": 0.713, "mean_absolute_difference_as_percent_of_the_mean_size": 65.8, "mean_absolute_difference_in_changes_between_members_as_percent_of_their_mean_size": 18.3}}}, {"quantity": "the adsorption energy, in eV", "methods_and_checks": ["Plane-wave PAW DFT on slabs in the DFT code, with no zero-point terms. A learned potential proposed the structures, r²SCAN+rVV10 converged them, and any other method is a single point on those. This sort of step missed our check against measurements. Against 3 measured activation energies of hydrides' and HCl's sticking on Si(001) and Ge(001), with zero-point terms added and the lowest of our mechanisms for each, r²SCAN+rVV10 was off by 0.33 eV on average (98% of their mean size), and too low in each. On the same structures the error was 0.26 eV (77%) in HSE06-D3(BJ), 0.21 eV (62%) in rev-vdW-DF2, 0.19 eV (57%) in RPBE. An apparent activation energy of sticking is only a rough measure of the saddle's energy from the gas. RPBE has no dispersion term, so can put a state that dispersion binds, as it does a large adsorbed molecule, far too high. The methods' agreement is therefore also counted without it."], "members": [{"member": "Al(CH₃)₃(g) → Al(CH₃)₂* + CH₃*", "note": "Its own record lists a doubt.", "r²SCAN+rVV10": -0.49, "HSE06-D3(BJ)": -0.62, "rev-vdW-DF2": -0.46, "RPBE": 0.2}, {"member": "B(CH₃)₃(g) → B(CH₃)₂* + CH₃*", "r²SCAN+rVV10": -0.34, "HSE06-D3(BJ)": -0.42, "rev-vdW-DF2": -0.34, "RPBE": 0.2, "ωB97M-V": -0.42}, {"member": "BH₃(g) → BH₂* + H*", "note": "Its own record lists a doubt. The program warned of one of its states in rev-vdW-DF2 and RPBE.", "r²SCAN+rVV10": -0.93, "HSE06-D3(BJ)": -1.0, "rev-vdW-DF2": -0.84, "RPBE": -0.52}, {"member": "CH₃Cl(g) → CH₃* + Cl*", "note": "Its own record lists a doubt. The program warned of one of its states in RPBE.", "r²SCAN+rVV10": -0.26, "HSE06-D3(BJ)": -0.32, "rev-vdW-DF2": -0.27, "RPBE": 0.14}, {"member": "C₃H₈(g) → CH(CH₃)₂* + H*", "note": "Its own record lists a doubt.", "r²SCAN+rVV10": -0.26, "HSE06-D3(BJ)": -0.33, "rev-vdW-DF2": -0.27, "RPBE": 0.16}, {"member": "GeH₄(g) → GeH₃* + H*", "note": "Its own record lists a doubt.", "r²SCAN+rVV10": -0.22, "HSE06-D3(BJ)": -0.33, "rev-vdW-DF2": -0.22, "RPBE": 0.13, "ωB97M-V": -0.28}, {"member": "H₂O(g) → OH* + H*", "r²SCAN+rVV10": -0.24, "HSE06-D3(BJ)": -0.22, "rev-vdW-DF2": -0.21, "RPBE": 0.04, "ωB97M-V": -0.24}, {"member": "NH₃(g) → NH₂* + H*", "note": "Its own record lists a doubt.", "r²SCAN+rVV10": -1.12, "HSE06-D3(BJ)": -1.4, "rev-vdW-DF2": -1.34, "RPBE": -0.63, "ωB97M-V": -1.52}, {"member": "PH₃(g) → PH₂* + H*", "note": "Its own record lists a doubt.", "r²SCAN+rVV10": -1.46, "HSE06-D3(BJ)": -1.84, "rev-vdW-DF2": -1.56, "RPBE": -0.79, "ωB97M-V": -1.8}, {"member": "SiCl₃CH₃(g) → SiCl₂CH₃* + Cl*", "note": "Its own record lists a doubt. The program warned of one of its states in rev-vdW-DF2.", "r²SCAN+rVV10": -0.4, "HSE06-D3(BJ)": -0.57, "rev-vdW-DF2": -0.4, "RPBE": 0.24}, {"member": "SiCl₄(g) → SiCl₃* + Cl*", "note": "Its own record lists a doubt.", "r²SCAN+rVV10": -0.35, "HSE06-D3(BJ)": -0.52, "rev-vdW-DF2": -0.35, "RPBE": 0.22, "ωB97M-V": -0.45}, {"member": "SiF₄(g) → SiF₃* + F*", "note": "Its own record lists a doubt.", "r²SCAN+rVV10": -0.24, "HSE06-D3(BJ)": -0.27, "rev-vdW-DF2": -0.19, "RPBE": 0.14}, {"member": "SiHCl₃(g) → SiCl₃* + H*", "note": "Its own record lists a doubt.", "r²SCAN+rVV10": -0.35, "HSE06-D3(BJ)": -0.53, "rev-vdW-DF2": -0.36, "RPBE": 0.21, "ωB97M-V": -0.44}, {"member": "SiH₂Cl₂(g) → SiHCl₂* + H*", "note": "Its own record lists a doubt.", "r²SCAN+rVV10": -0.29, "HSE06-D3(BJ)": -0.45, "rev-vdW-DF2": -0.3, "RPBE": 0.18, "ωB97M-V": -0.37}, {"member": "SiH₂Cl₂(g) → SiH₂Cl* + Cl*", "r²SCAN+rVV10": -0.33, "HSE06-D3(BJ)": -0.49, "rev-vdW-DF2": -0.34, "RPBE": 0.2, "ωB97M-V": -0.42}, {"member": "SiH₃CH₃(g) → SiH₂CH₃* + H*", "r²SCAN+rVV10": -0.27, "HSE06-D3(BJ)": -0.39, "rev-vdW-DF2": -0.29, "RPBE": 0.16, "ωB97M-V": -0.35}, {"member": "SiH₃Cl(g) → SiH₃* + Cl*", "r²SCAN+rVV10": -0.24, "HSE06-D3(BJ)": -0.38, "rev-vdW-DF2": -0.26, "RPBE": 0.15, "ωB97M-V": -0.32}, {"member": "SiH₄(g) → SiH₃* + H*", "note": "Its own record lists a doubt.", "r²SCAN+rVV10": -0.21, "HSE06-D3(BJ)": -0.31, "rev-vdW-DF2": -0.22, "RPBE": 0.11}], "agreement": {"margin": 0.03, "all methods but RPBE": {"on_each_member's_sign": {"agree": 18, "disagree": 0}, "on_each_pair's_order": {"agree": 116, "disagree": 0, "too_close_to_tell": 37}}, "all methods": {"on_each_member's_sign": {"agree": 3, "disagree": 15}, "on_each_pair's_order": {"agree": 49, "disagree": 67, "too_close_to_tell": 37}}, "HSE06-D3(BJ) against r²SCAN+rVV10": {"on_each_member's_sign": {"agree": 18, "disagree": 0}, "on_each_pair's_order": {"agree": 116, "disagree": 0, "too_close_to_tell": 37}, "mean_difference": -0.133, "mean_absolute_difference_as_percent_of_the_mean_size": 30.4, "mean_absolute_difference_in_changes_between_members_as_percent_of_their_mean_size": 30.6}, "rev-vdW-DF2 against r²SCAN+rVV10": {"on_each_member's_sign": {"agree": 18, "disagree": 0}, "on_each_pair's_order": {"agree": 122, "disagree": 0, "too_close_to_tell": 31}, "mean_difference": -0.0122, "mean_absolute_difference_as_percent_of_the_mean_size": 7.8, "mean_absolute_difference_in_changes_between_members_as_percent_of_their_mean_size": 18.2}, "ωB97M-V against r²SCAN+rVV10": {"on_each_member's_sign": {"agree": 11, "disagree": 0}, "on_each_pair's_order": {"agree": 43, "disagree": 0, "too_close_to_tell": 12}, "mean_difference": -0.127, "mean_absolute_difference_as_percent_of_the_mean_size": 26.9, "mean_absolute_difference_in_changes_between_members_as_percent_of_their_mean_size": 31.3}, "RPBE against r²SCAN+rVV10": {"on_each_member's_sign": {"agree": 3, "disagree": 15}, "on_each_pair's_order": {"agree": 49, "disagree": 58, "too_close_to_tell": 46}, "mean_difference": 0.474, "mean_absolute_difference_as_percent_of_the_mean_size": 106.7, "mean_absolute_difference_in_changes_between_members_as_percent_of_their_mean_size": 43.5}}}, {"quantity": "the reaction energy, in eV", "methods_and_checks": ["Plane-wave PAW DFT on slabs in the DFT code, with no zero-point terms. A learned potential proposed the structures, r²SCAN+rVV10 converged them, and any other method is a single point on those. This sort of step missed our check against measurements. Against 3 measured activation energies of hydrides' and HCl's sticking on Si(001) and Ge(001), with zero-point terms added and the lowest of our mechanisms for each, r²SCAN+rVV10 was off by 0.33 eV on average (98% of their mean size), and too low in each. On the same structures the error was 0.26 eV (77%) in HSE06-D3(BJ), 0.21 eV (62%) in rev-vdW-DF2, 0.19 eV (57%) in RPBE. An apparent activation energy of sticking is only a rough measure of the saddle's energy from the gas. RPBE has no dispersion term, so can put a state that dispersion binds, as it does a large adsorbed molecule, far too high. The methods' agreement is therefore also counted without it."], "members": [{"member": "Al(CH₃)₃(g) → Al(CH₃)₂* + CH₃*", "note": "Its own record lists a doubt.", "r²SCAN+rVV10": -3.18, "HSE06-D3(BJ)": -3.68, "rev-vdW-DF2": -3.3, "RPBE": -1.95}, {"member": "AlCl₃(g) → AlCl₂* + Cl*", "note": "Its own record lists a doubt.", "r²SCAN+rVV10": -1.6, "HSE06-D3(BJ)": -2.19, "rev-vdW-DF2": -1.86, "RPBE": -0.49, "ωB97M-V": -2.18}, {"member": "B(CH₃)₃(g) → B(CH₃)₂* + CH₃*", "r²SCAN+rVV10": -2.36, "HSE06-D3(BJ)": -2.79, "rev-vdW-DF2": -2.56, "RPBE": -1.17, "ωB97M-V": -2.97}, {"member": "BH₃(g) → BH₂* + H*", "note": "Its own record lists a doubt.", "r²SCAN+rVV10": -4.36, "HSE06-D3(BJ)": -4.66, "rev-vdW-DF2": -4.45, "RPBE": -3.81}, {"member": "CH₃Cl(g) → CH₃* + Cl*", "note": "Its own record lists a doubt.", "r²SCAN+rVV10": -2.64, "HSE06-D3(BJ)": -2.99, "rev-vdW-DF2": -2.83, "RPBE": -1.74}, {"member": "C₃H₈(g) → CH(CH₃)₂* + H*", "note": "Its own record lists a doubt.", "r²SCAN+rVV10": -2.36, "HSE06-D3(BJ)": -2.72, "rev-vdW-DF2": -2.55, "RPBE": -1.38}, {"member": "GeH₄(g) → GeH₃* + H*", "note": "Its own record lists a doubt.", "r²SCAN+rVV10": -3.59, "HSE06-D3(BJ)": -4.02, "rev-vdW-DF2": -3.68, "RPBE": -2.89, "ωB97M-V": -4.13}, {"member": "H₂O(g) → OH* + H*", "r²SCAN+rVV10": -2.54, "HSE06-D3(BJ)": -2.72, "rev-vdW-DF2": -2.73, "RPBE": -2.12, "ωB97M-V": -2.95}, {"member": "NH₃(g) → NH₂* + H*", "note": "Its own record lists a doubt.", "r²SCAN+rVV10": -2.69, "HSE06-D3(BJ)": -2.96, "rev-vdW-DF2": -2.88, "RPBE": -2.19, "ωB97M-V": -3.15}, {"member": "PH₃(g) → PH₂* + H*", "note": "Its own record lists a doubt.", "r²SCAN+rVV10": -3.41, "HSE06-D3(BJ)": -3.84, "rev-vdW-DF2": -3.55, "RPBE": -2.77, "ωB97M-V": -3.93}, {"member": "SiCl₃CH₃(g) → SiCl₂CH₃* + Cl*", "note": "Its own record lists a doubt.", "r²SCAN+rVV10": -0.97, "HSE06-D3(BJ)": -1.55, "rev-vdW-DF2": -1.27, "RPBE": 0.35}, {"member": "SiCl₄(g) → SiCl₃* + Cl*", "note": "Its own record lists a doubt.", "r²SCAN+rVV10": -1.05, "HSE06-D3(BJ)": -1.65, "rev-vdW-DF2": -1.37, "RPBE": 0.23, "ωB97M-V": -1.7}, {"member": "SiF₄(g) → SiF₃* + F*", "note": "Its own record lists a doubt.", "r²SCAN+rVV10": -0.78, "HSE06-D3(BJ)": -1.06, "rev-vdW-DF2": -1.01, "RPBE": -0.03}, {"member": "SiHCl₃(g) → SiCl₃* + H*", "note": "Its own record lists a doubt.", "r²SCAN+rVV10": -3.24, "HSE06-D3(BJ)": -3.77, "rev-vdW-DF2": -3.37, "RPBE": -2.21, "ωB97M-V": -3.82}, {"member": "SiHCl₃(g) → SiHCl₂* + Cl*", "r²SCAN+rVV10": -1.36, "HSE06-D3(BJ)": -1.94, "rev-vdW-DF2": -1.63, "RPBE": -0.2, "ωB97M-V": -1.99}, {"member": "SiH₂Cl₂(g) → SiHCl₂* + H*", "note": "Its own record lists a doubt.", "r²SCAN+rVV10": -3.77, "HSE06-D3(BJ)": -4.26, "rev-vdW-DF2": -3.86, "RPBE": -2.76, "ωB97M-V": -4.34}, {"member": "SiH₂Cl₂(g) → SiH₂Cl* + Cl*", "r²SCAN+rVV10": -1.55, "HSE06-D3(BJ)": -2.09, "rev-vdW-DF2": -1.8, "RPBE": -0.49, "ωB97M-V": -2.15}, {"member": "SiH₃CH₃(g) → SiH₂CH₃* + H*", "r²SCAN+rVV10": -3.77, "HSE06-D3(BJ)": -4.21, "rev-vdW-DF2": -3.85, "RPBE": -2.93, "ωB97M-V": -4.33}, {"member": "SiH₃Cl(g) → SiH₃* + Cl*", "r²SCAN+rVV10": -1.79, "HSE06-D3(BJ)": -2.29, "rev-vdW-DF2": -2.03, "RPBE": -0.86, "ωB97M-V": -2.38}, {"member": "SiH₄(g) → SiH₃* + H*", "note": "Its own record lists a doubt.", "r²SCAN+rVV10": -3.78, "HSE06-D3(BJ)": -4.21, "rev-vdW-DF2": -3.86, "RPBE": -3.08}, {"member": "Si₂H₆(g) → SiH₃* + SiH₃*", "r²SCAN+rVV10": -3.44, "HSE06-D3(BJ)": -4.02, "rev-vdW-DF2": -3.52, "RPBE": -2.21, "ωB97M-V": -4.15}], "agreement": {"margin": 0.03, "all methods but RPBE": {"on_each_member's_sign": {"agree": 21, "disagree": 0}, "on_each_pair's_order": {"agree": 200, "disagree": 1, "too_close_to_tell": 9}}, "all methods": {"on_each_member's_sign": {"agree": 18, "disagree": 2, "too_close_to_tell": 1}, "on_each_pair's_order": {"agree": 190, "disagree": 11, "too_close_to_tell": 9}}, "HSE06-D3(BJ) against r²SCAN+rVV10": {"on_each_member's_sign": {"agree": 21, "disagree": 0}, "on_each_pair's_order": {"agree": 201, "disagree": 1, "too_close_to_tell": 8}, "mean_difference": -0.447, "mean_absolute_difference_as_percent_of_the_mean_size": 17.3, "mean_absolute_difference_in_changes_between_members_as_percent_of_their_mean_size": 11.0}, "rev-vdW-DF2 against r²SCAN+rVV10": {"on_each_member's_sign": {"agree": 21, "disagree": 0}, "on_each_pair's_order": {"agree": 205, "disagree": 0, "too_close_to_tell": 5}, "mean_difference": -0.178, "mean_absolute_difference_as_percent_of_the_mean_size": 6.9, "mean_absolute_difference_in_changes_between_members_as_percent_of_their_mean_size": 7.2}, "ωB97M-V against r²SCAN+rVV10": {"on_each_member's_sign": {"agree": 14, "disagree": 0}, "on_each_pair's_order": {"agree": 86, "disagree": 0, "too_close_to_tell": 5}, "mean_difference": -0.572, "mean_absolute_difference_as_percent_of_the_mean_size": 22.2, "mean_absolute_difference_in_changes_between_members_as_percent_of_their_mean_size": 7.4}, "RPBE against r²SCAN+rVV10": {"on_each_member's_sign": {"agree": 18, "disagree": 2, "too_close_to_tell": 1}, "on_each_pair's_order": {"agree": 194, "disagree": 6, "too_close_to_tell": 10}, "mean_difference": 0.93, "mean_absolute_difference_as_percent_of_the_mean_size": 36.0, "mean_absolute_difference_in_changes_between_members_as_percent_of_their_mean_size": 25.2}}}]}